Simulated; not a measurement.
{"formula": "SnO2", "space_group": "P4_2/mnm", "property": "the elastic constants, and the bulk, shear and Young's moduli", "method": {"name": "small strains, starting from the crystal as relaxed in RPBE", "program": "our DFT code", "run_in": "RPBE", "as_run": ["Our DFT code strained the relaxed crystal, in RPBE."], "by_quantity": ["bulk modulus: RPBE, Hill's mean"], "in_general": "The cell is strained slightly along each independent direction, its atoms are relaxed, and the elastic constants are read from the stresses, in the ground state's own method and magnetic order. The moduli are Hill's means for a dense polycrystal at 0 K. They say how a perfect crystal gives at first, and nothing of when it yields or breaks. Our DFT code, VASP or ABINIT gives the forces and stresses, and our own scripts fit the constants to them. Outside our DFT code they also relax the atoms, and they correct VASP's stress for its cutoff."}, "notes": ["Our DFT code strained the relaxed crystal, in RPBE."], "values": {"bulk_modulus_in_GPa": 157, "shear_modulus_in_GPa": 82, "Young's_modulus_in_GPa": 209}, "structure": {"cell": {"a": 4.875, "c": 3.251}, "sites": [["Sn", "2a", 0, 0, 0], ["O", "4f", 0.3069, 0.3069, 0]], "relaxed_in": "RPBE", "starting_structure": "a measured one from the Crystallography Open Database"}, "notes_on_the_results": {"notes": ["Elastic constants in GPa (atoms relaxed under strains of about 1%, x along a and y in the plane of a and b): C₁₁ = 194, C₁₂ = 121, C₁₃ = 117, C₃₃ = 358, C₄₄ = 80.6, C₆₆ = 167.", "A polycrystal, by Hill's mean: bulk modulus 157 GPa, shear modulus 81.7 GPa, Young's modulus 209 GPa, Poisson's ratio 0.28."]}, "run_times": {"this_calculation": ["Our DFT code, RPBE relaxation in a fixed cell for the elastic constants, 2 runs (6 atoms, 648 k-points): 7 s (4 steps) and 14 s (3 steps) on 16 vCPUs (Intel Xeon).", "Our DFT code, RPBE relaxation in a fixed cell for the elastic constants, 2 runs (6 atoms, 648 k-points, 3 steps): 12 to 32 s each on 4 vCPUs (Intel Xeon).", "Together these used 8.5 vCPU-minutes."]}}